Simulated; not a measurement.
{"formula": "Li2CuH3", "space_group": "C2/c", "property": "band gap", "method": {"name": "HSE06, without phonons or spin–orbit coupling, but for the values that name the coupling", "program": "dft", "known_error": "In our tests on 80 compounds of Cu or Ag, HSE06 missed the measured gap by 0.35 eV on average, and was usually too narrow."}, "notes": ["Coordinates of k are in the reciprocal axes of the conventional cell."], "structure": {"cell": {"a": 4.793, "b": 8.76, "c": 9.998, "beta": 92.4}, "sites": [["Li", "8f", 0.2128, 0.1073, 0.426], ["Li", "8f", 0.2449, 0.3016, 0.1413], ["Cu", "8f", 0.2131, 0.4982, 0.3344], ["H", "4e", 0, 0.6118, 0.25], ["H", "4e", 0, 0.9776, 0.25], ["H", "8f", 0.1693, 0.3274, 0.3872], ["H", "8f", 0.1977, 0.1077, 0.0414]], "relaxed_in": "r²SCAN", "starting_structure": "a calculated one from the Alexandria database"}, "values": {"band_gap_eV": 2.77, "gap_type": "indirect", "valence_top_at": "Γ", "conduction_bottom_at": "zone-boundary point k = (0, 1, 0)", "least_direct_gap_eV": 3.09, "least_direct_gap_at": "zone-boundary point k = (0, 1, 0)", "band_gap_with_spin_orbit_eV": 2.76}, "ground_state": {"method": "r²SCAN", "program": "dft", "energy_above_hull_meV_per_atom": 14, "band_gap_eV": 2.03, "magnetic_order": "none"}, "notes_on_the_results": {"notes": ["The gap with spin–orbit coupling is HSE06's, less the 0.01 eV that the coupling takes from the gap in r²SCAN on this structure."]}, "run_times": {"this_property": ["HSE06 single point with band energies (24 atoms, 50 k-points, bands at 2 k-points): 25 s on 16 vCPUs (Intel Xeon).", "r²SCAN+SOC single point with band energies (24 atoms, 50 k-points, with a search for the band edges over many further k-points): 35 s on 16 vCPUs (Intel Xeon).", "Together these used 16 vCPU-minutes.", "Of these, the runs added for a study of the band edges with spin–orbit coupling (methods run: r²SCAN+SOC) used 9.3 vCPU-minutes.", "A calculation may also rest on runs that weren't added for it."]}}